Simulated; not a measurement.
{"formula": "NiB", "space_group": "Cmcm", "property": "relaxed structure and ground state", "method": {"name": "B3LYP", "program": "dft", "in_general": "The crystal is relaxed with density functional theory in a plane-wave PAW code, using B3LYP, a hybrid functional that was fitted to molecules, with a fifth of exact exchange, with spin. DFT starts from a learned potential's guess (PET-MAD or PET-OMat) where that lies near the starting structure, and from the starting structure too where the guess goes far. A few collinear magnetic orders are tried wherever a moment survives, and the relaxation keeps the starting symmetry unless such an order lowers it. All this is at 0 K, for perfectly ordered crystals, without zero-point energy, spin–orbit coupling, a Hubbard U or long-range dispersion forces. Here r²SCAN relaxes each crystal first and searches its magnetic orders. B3LYP then relaxes it again on a coarser k-mesh, and its energy is corrected to the usual mesh by the change that r²SCAN shows between the two. In HSE06, where we tested it, that leaves an error of about 2 meV per atom in an insulator, and up to 20 in a metal. Where both functionals give a crystal no moments and a gap of over 0.15 eV, and r²SCAN shows that the coarser mesh displaces its structure, that is corrected in the same way.", "caveats": ["Elemental Ni's magnetic order and energy are in doubt, since its d orbitals have several states. In our tests in HSE06, a ferromagnet of lower symmetry lay 0.05 eV per atom below the cubic one that was compared."]}, "notes": ["B3LYP began from r²SCAN's result, and ran on a coarser k-mesh. Its energy is corrected to the usual mesh by the change that r²SCAN shows between the two, which in a metal leaves it uncertain by 5 to 20 meV per atom.", "Elemental Ni's magnetic order and energy are in doubt, since its d orbitals have several states. In our tests in HSE06, a ferromagnet of lower symmetry lay 0.05 eV per atom below the cubic one that was compared."], "structure": {"cell": {"a": 2.966, "b": 7.357, "c": 2.985}, "sites": [["Ni", "4c", 0, 0.1472, 0.25], ["B", "4c", 0, 0.4358, 0.25]], "relaxed_in": "B3LYP", "starting_structure": "a measured one from the Crystallography Open Database", "before_relaxation": {"space_group": "Cmcm", "cell": {"a": 2.925, "b": 7.396, "c": 2.966}, "sites": [["Ni", "4c", 0, 0.146, 0.25], ["B", "4c", 0, 0.44, 0.25]]}}, "values": {"volume_Å3_per_atom": 8.14, "density_g_per_cm3": 7.09, "formation_energy_eV_per_atom": -0.132, "band_gap_eV": 0.0, "magnetic_order": "none"}, "measured": ["Measured at an unlisted temperature: a = 2.925 Å, b = 7.396 Å and c = 2.966 Å (Wyckoff, Crystal Structures, volume 1, 1963; COD 9008947). The relaxed volume is 1.5% larger. In the measured cell, the relaxed fractional coordinates put every atom within 0.04 Å of its measured place."], "notes_on_the_results": {"notes": ["Relaxed NiB: space group Cmcm, 4 atoms in the primitive cell, 8.14 Å³ per atom, 7.09 g/cm³", "Neighbours: Ni has 7 B (1 at 2.12, 2 at 2.15 and 4 at 2.19 Å) and 6 Ni (4 at 2.59 and 2 at 2.63 Å). B has 2 B at 1.77 Å (115° apart) and 7 Ni (1 at 2.12, 2 at 2.15 and 4 at 2.19 Å).", "Formation energy: −0.132 eV per atom, from ferromagnetic fcc Ni (space group Fm-3m) and α-rhombohedral B (space group R-3m).", "Magnetism: no moments. No lower state with moments came from a search in r²SCAN, or from a start with high spins in B3LYP.", "r²SCAN had relaxed the crystal to 7.90 Å³ per atom.", "Band gap (B3LYP): none, so it is a metal."]}, "run_times": {"this_calculation": ["r²SCAN single point, 6 runs (4 atoms): from 4 s (960 k-points, light settings) to 17 s (6,318 k-points) on 4 vCPUs, summing to 60 s.", "r²SCAN relaxation, 2 runs (4 atoms): 8 s (1,200 k-points, 6 steps) and 82 s (6,600 k-points, 9 steps) on 4 vCPUs.", "B3LYP single point, 3 runs (4 atoms, 972 k-points): from 64 s to 2.0 min (spin-polarised) on 16 vCPUs (AMD EPYC), summing to 4.4 min.", "B3LYP relaxation (4 atoms, 972 k-points, 9 steps): 8.0 min on 16 vCPUs (Intel Xeon).", "Together these used 3.5 vCPU-hours."]}}